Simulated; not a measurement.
{"material": "amorphous Ge₃₇Sb₅Se₅₈", "family": "infrared chalcogenide glasses", "design": {"base": "Se", "second": "Sb", "second_percent": 5, "third": "Ge", "third_percent": 37, "fourth": null, "fourth_percent": 0}, "nominal_atomic_percent": {"Ge": 37.0, "Sb": 5.0, "Se": 58.0}, "method": "One cell of this glass, which learned potentials quenched from the melt and DFT then relaxed. One cell's values scatter about the glass's. The melts were cooled under a load, which was chosen to bring six trial glasses near their measured densities. So fast a quench leaves more disorder than a real glass has, and the composition may really crystallise or unmix. VASP then calculated the cells in r²SCAN+rVV10 at one k-point, without spin. A cell counts as relaxed if no force is over 0.15 eV/Å. A learned potential proposes how the ions follow a strain or a field, and directions in which it slides are pinned. That can leave one cell's modulus a fifth too high. The moduli are Voigt's averages, an upper bound. Neighbours are counted within 0.4 Å of the sum of their covalent radii but not across four-membered rings, and their means are over the atoms. The mean bond length averages each kind of bond's median. The formation energy is from the elements' crystals and molecules, whose runs had their own cutoff and k-meshes, with no correction. The electrons' responses are plain r²SCAN's. The spectrum is of independent electrons on a finer mesh, with the empty bands raised by HSE06's shift. Tauc's line is fitted where α is 100,000 to 400,000 per cm. The index is at 1550 nm, from that spectrum alone. The index leaves out the defects' absorption, below the Tauc gap or under 0.25 eV in r²SCAN. A nearly gapless cell's index can be a fifth from the others'.", "check_against_measurements": {"summary": "Against measurements on chalcogenide films and glasses, this method's mean error, and its root-mean-square error in a change, were: density 3% low and 4% (32 cases, and 1 with no value); Young's modulus 14% low and 20% (32 cases); index 7% high and 11% (18 cases); dielectric constant κ 4% high and 24% (8 cases, and 2 with no value); Tauc gap 22% low and 29% (27 cases). Over amorphous materials of all sorts, they were 1% high and 2% for 50 bond lengths, and 1% high and 13% for 53 coordination numbers. Between like materials the Tauc gap did no better than predicting no change. There were too few cases to judge dielectric constant κ. No formation energy or thermal conductivity was compared.", "properties": {"density": {"bar": "met", "least_change_taken_as_resolved": "10%"}, "Young's modulus": {"bar": "missed, with an error in a change of 20%, against a bar of 13% and 44% for predicting no change", "least_change_taken_as_resolved": "22%"}, "refractive index": {"bar": "missed, with an error in a change of 11%, against a bar of 3.5% and 22% for predicting no change", "least_change_taken_as_resolved": "13%"}, "mean bond length": {"bar": "missed, with an error in a change of 2.7% among films, against a bar of 2% and 22% for predicting no change", "least_change_taken_as_resolved": "4%"}, "mean coordination number": {"bar": "missed, with an error in a change of 13% (15% among films), against a bar of 10% and 69% for predicting no change", "least_change_taken_as_resolved": "17%"}}, "failed": {"Tauc gap, between like materials": "an error in a change of 29%, against a bar of 9% and 24% for predicting no change"}}, "atoms_in_the_cell": {"Ge": 37, "Sb": 6, "Se": 58}, "density_g_per_cm3": 4.598, "youngs_modulus_gpa": 25.804, "mean_coordination": 2.752, "mean_bond_length_angstrom": 2.453, "formation_energy_ev_per_atom": -0.164, "static_dielectric_constant": 14.908, "refractive_index": 2.978, "tauc_gap_ev": 1.236, "bulk_modulus_gpa": 17.649, "shear_modulus_gpa": 10.27, "electronic_dielectric_constant": 8.462, "hse06_gap_between_levels_at_gamma_ev": 1.004, "failures": [], "structure_from_the_learned_potential": {"cubic_cell_side_angstrom": 14.238, "positions_angstrom": {"Ge": [[11.708, 12.653, 8.174], [5.453, 0.186, 1.363], [3.335, 10.998, 14.214], [11.025, 11.928, 10.686], [9.767, 4.971, 5.418], [6.21, 6.203, 4.411], [5.658, 9.508, 2.822], [8.319, 12.894, 8.501], [3.872, 1.708, 12.845], [0.741, 7.631, 1.115], [13.315, 9.483, 9.922], [10.483, 11.8, 3.896], [0.706, 4.254, 6.869], [11.397, 7.509, 3.278], [7.331, 2.362, 13.594], [5.441, 4.178, 10.888], [10.479, 1.116, 6.096], [12.016, 9.946, 3.117], [8.681, 5.145, 10.839], [2.164, 2.453, 9.644], [1.416, 7.61, 8.152], [4.431, 13.234, 4.531], [7.275, 8.112, 11.41], [0.1, 2.109, 12.738], [9.152, 0.757, 2.746], [13.188, 4.833, 0.755], [3.804, 6.597, 2.508], [2.439, 10.166, 11.278], [3.698, 7.573, 5.815], [6.889, 10.963, 11.032], [7.777, 12.587, 6.126], [10.576, 6.691, 13.46], [2.279, 12.626, 1.736], [1.434, 0.569, 8.129], [4.098, 8.559, 10.257], [5.007, 0.074, 7.983], [13.311, 13.576, 11.263]], "Sb": [[13.281, 12.045, 14.019], [1.295, 0.743, 5.387], [11.716, 5.679, 8.471], [14.174, 10.938, 6.477], [11.135, 14.084, 14.137], [9.211, 4.386, 2.002]], "Se": [[11.087, 5.006, 10.92], [8.811, 10.69, 5.187], [9.578, 7.056, 1.792], [10.458, 7.221, 5.461], [12.094, 9.888, 0.783], [12.128, 1.528, 12.026], [12.457, 9.391, 7.695], [6.002, 0.097, 13.266], [2.461, 5.825, 0.83], [7.689, 3.016, 10.631], [0.501, 6.538, 6.239], [6.177, 6.899, 2.085], [3.885, 1.204, 5.241], [10.935, 3.662, 3.808], [9.365, 12.623, 1.921], [8.182, 0.531, 5.157], [7.59, 4.322, 4.648], [9.746, 4.155, 7.593], [3.513, 6.735, 8.802], [6.541, 13.459, 9.897], [6.011, 12.661, 2.866], [7.794, 6.748, 9.397], [2.139, 9.697, 7.255], [11.782, 13.459, 5.022], [1.584, 9.518, 13.441], [0.487, 3.125, 4.796], [2.943, 13.045, 8.526], [5.001, 7.419, 12.077], [5.399, 10.003, 0.429], [13.31, 3.63, 8.448], [0.133, 2.758, 0.826], [6.231, 7.906, 5.944], [6.872, 1.922, 2.074], [13.375, 6.049, 2.881], [9.612, 12.95, 12.366], [10.034, 0.32, 8.556], [14.123, 9.678, 4.193], [14.208, 13.127, 1.939], [2.854, 3.836, 7.773], [3.254, 8.736, 3.358], [13.397, 0.209, 8.878], [0.201, 7.414, 10.208], [4.396, 1.835, 10.308], [10.983, 4.227, 14.207], [9.039, 10.829, 9.431], [2.551, 11.91, 4.058], [5.438, 12.084, 6.394], [5.278, 3.769, 13.437], [13.838, 6.45, 13.437], [11.695, 9.753, 11.599], [3.13, 0.644, 1.555], [1.308, 3.78, 11.494], [1.218, 0.078, 12.343], [3.79, 11.979, 12.053], [4.052, 5.126, 4.415], [8.131, 6.106, 12.995], [5.748, 9.811, 9.141], [0.631, 11.28, 10.095]]}}, "structure_relaxed_by_dft": {"cubic_cell_side_angstrom": 14.241, "positions_angstrom": {"Ge": [[11.718, 12.638, 7.846], [5.385, 0.368, 1.304], [3.081, 10.894, 14.155], [11.024, 11.959, 10.618], [9.486, 5.132, 5.772], [6.133, 6.053, 4.4], [4.717, 9.907, 3.356], [8.383, 12.976, 8.369], [3.856, 1.885, 12.766], [0.749, 7.383, 1.104], [13.299, 9.511, 9.813], [10.843, 12.313, 3.703], [0.647, 4.084, 6.762], [11.485, 7.407, 4.081], [7.345, 2.574, 13.634], [5.608, 4.3, 10.848], [10.768, 1.343, 6.233], [11.762, 9.928, 3.546], [8.915, 5.248, 11.071], [2.272, 2.468, 9.523], [1.466, 7.417, 8.154], [4.521, 13.26, 4.39], [7.41, 8.179, 11.413], [0.187, 2.121, 12.46], [8.806, 1.383, 2.516], [13.407, 4.643, 0.67], [3.937, 6.452, 2.284], [2.382, 10.086, 11.197], [3.464, 7.061, 5.759], [7.0, 10.917, 10.885], [7.963, 12.826, 5.945], [10.816, 6.838, 14.095], [2.13, 12.581, 1.558], [1.494, 0.479, 8.15], [4.112, 8.479, 10.326], [5.106, 0.106, 7.859], [13.269, 13.609, 11.302]], "Sb": [[12.875, 11.853, 14.215], [1.264, 0.552, 5.428], [11.743, 5.493, 8.494], [0.22, 10.798, 6.386], [10.875, 14.083, 14.125], [9.387, 4.533, 2.283]], "Se": [[11.283, 5.134, 11.033], [9.161, 11.066, 5.036], [9.715, 7.172, 2.196], [9.642, 7.448, 5.851], [11.882, 9.724, 1.131], [12.259, 1.68, 11.685], [12.525, 9.443, 7.544], [5.994, 0.326, 13.228], [2.698, 5.92, 0.442], [7.879, 3.074, 10.939], [0.311, 6.398, 6.284], [6.294, 6.881, 2.157], [3.834, 1.149, 5.12], [11.042, 4.087, 4.244], [8.83, 13.458, 1.424], [8.469, 0.793, 5.107], [7.45, 4.187, 4.954], [9.657, 4.039, 7.855], [3.473, 6.511, 9.085], [6.587, 13.482, 9.781], [6.146, 12.856, 2.712], [7.863, 6.642, 9.509], [2.367, 9.391, 7.166], [12.226, 13.608, 5.478], [1.369, 9.457, 13.277], [0.387, 2.867, 4.725], [3.074, 12.998, 8.44], [5.145, 7.522, 12.204], [4.88, 9.8, 0.881], [13.291, 3.376, 8.353], [0.305, 2.577, 0.548], [5.9, 7.716, 5.988], [6.422, 2.265, 2.216], [13.748, 5.731, 2.68], [9.502, 12.786, 12.339], [10.126, 0.362, 8.597], [14.162, 9.676, 4.117], [14.087, 13.064, 1.943], [2.871, 3.744, 7.556], [2.818, 8.218, 3.51], [13.502, 14.196, 8.843], [0.174, 7.45, 10.158], [4.503, 1.89, 10.251], [11.04, 4.177, 0.209], [9.051, 10.836, 9.222], [2.753, 11.711, 3.829], [5.605, 12.197, 6.264], [5.269, 3.96, 13.368], [13.917, 6.267, 13.298], [11.669, 9.696, 11.48], [3.01, 0.575, 1.435], [1.429, 3.856, 11.311], [1.298, 0.069, 12.129], [3.811, 11.827, 12.07], [4.041, 4.849, 4.107], [8.365, 6.337, 13.144], [5.767, 9.661, 9.101], [0.699, 11.249, 9.922]]}}, "run_times": ["melt and quench on a learned NEP in LAMMPS, and an anneal on PET-MAD-S 1.6, 6 runs (99 to 101 atoms): 696 to 2,013 s each on 4 vCPUs (AMD EPYC, Intel Xeon).", "r²SCAN+rVV10 relaxation in VASP, 6 runs (99 to 101 atoms): 324 to 1,508 s each on 16 vCPUs (AMD EPYC, Intel Xeon).", "r²SCAN response to a field in VASP, 4 runs (99 to 101 atoms): 1,054 to 2,129 s each on 16 vCPUs (AMD EPYC, Intel Xeon).", "r²SCAN+rVV10 force constants in VASP, 4 runs (99 to 101 atoms): 508 to 758 s each on 16 vCPUs (AMD EPYC).", "r²SCAN+rVV10 elastic constants in VASP, 6 runs (99 to 101 atoms): 630 to 1,256 s each on 16 vCPUs (AMD EPYC, Intel Xeon).", "HSE06 levels in VASP, 4 runs (99 to 101 atoms): 144 to 219 s each on 16 vCPUs (AMD EPYC, Intel Xeon).", "r²SCAN optical spectrum in VASP, 4 runs (99 to 101 atoms): 339 to 449 s each on 16 vCPUs (AMD EPYC, Intel Xeon)."]}